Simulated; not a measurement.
{"formula": "Ag(O2)F2", "space_group": "C2/m", "property": "effective masses", "method": {"name": "r²SCAN+rVV10 without spin–orbit coupling or phonons, as the bare bands' conductivity masses, averaged over each edge's carriers at 300 K", "program": "The DFT code and BoltzTraP2 26.3.1"}, "notes": ["A carrier's mass is the harmonic mean over directions.", "The distance to the next band is the least at one k-point, among the states within 0.1 eV of the edge.", "The masses are averaged over magnetic domains.", "The moments are held in their order, which a real crystal may have lost at 300 K. Another order, even of nearly the same energy, can halve or double a heavy mass.", "Values are capped at 50 mₑ. A heavier mass is only rough, and the interpolation's noise can make it far too light.", "The remaining notes are on the crystal's structure and ground state.", "Without a U, the gap in r²SCAN+rVV10 of a compound with moments on an open d shell can be several times too narrow.", "r²SCAN+rVV10 can choose the wrong magnetic order, or give one to a crystal that really has none."], "caution": "Some of these results are doubtful; see the notes after them.", "structure": {"cell": {"a": 6.828, "b": 3.283, "c": 6.555, "beta": 88.46}, "sites": [["Ag", "2a", 0, 0, 0], ["O", "4i", 0.0723, 0, 0.5507], ["F", "4i", 0.3624, 0, 0.8627]], "relaxed_in": "r²SCAN+rVV10", "starting_structure": "a calculated one from the Alexandria database"}, "values": {"electron_mass_mₑ": 3.9, "electron_masses_by_direction_mₑ": {"along b": 1.3, "at 3° from a": "over 50", "at 3° from the normal to the ab plane": "over 50"}, "electron_density_of_states_mass_mₑ": 11, "effective_density_of_conduction_states_at_300_K_per_cm3": 9.7e+20, "distance_to_the_next_conduction_band_of_its_spin_eV": 1.91, "hole_mass_mₑ": 5.5, "hole_masses_by_direction_mₑ": {"at 3° from a": 2.9, "at 3° from the normal to the ab plane": 7.9, "along b": 12}, "hole_density_of_states_mass_mₑ": 8.5, "effective_density_of_valence_states_at_300_K_per_cm3": 6.2e+20, "distance_to_the_next_valence_band_of_its_spin_eV": 0.18}, "ground_state": {"method": "r²SCAN+rVV10", "program": "dft", "energy_above_hull_meV_per_atom": 58, "magnetic_order": "antiferromagnetic"}, "notes_on_the_results": {"notes": ["Electrons: 1.34 mₑ along b, 53 at 3° from a and 260 at 3° from the normal to the ab plane, with a harmonic mean of 3.91. Their density-of-states mass, with all bands and valleys, is 11.4 mₑ. At the edge's own wavevector, the next band of its spin lies 2.24 eV higher. Among the states within 0.1 eV of the edge, that vertical distance falls to about 1.91 eV.", "The gap of these bands, 0.59 eV, is well under HSE06's, 2.35, so their edges may be other states than the real ones, or have other shapes.", "The magnetic cell is twice as large as the crystal's primitive cell. That folds the bands, so the next band can be the same one, brought from another wavevector.", "The remaining notes are on the crystal's structure and ground state.", "In its magnetic order, a distortion strains the crystal by up to 0.5% and shifts atoms by up to 0.02 Å, which is averaged out in the structure that is given."], "on_the_method": {"known_error": "We have no test on magnets or on bands as narrow as its electrons' and holes', whose masses depend strongly on the functional, and whose real carriers often hop as small polarons."}}, "run_times": {"this_property": ["r²SCAN+rVV10 single point with band energies, 5 runs (10 atoms, 270 k-points, spin-polarised): from 15 s (bands at 196 k-points) to 23 s (bands at 320 k-points) on 16 vCPUs (AMD EPYC), summing to 93 s.", "BoltzTraP2, band interpolation and Boltzmann transport (10 atoms, 8 bands, 727 irreducible k-points): 14 s on 4 vCPUs (Intel Xeon).", "Together these used 26 vCPU-minutes."]}}